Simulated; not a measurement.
{"formula": "CaLa5In3", "space_group": "P-62m", "property": "surface energy and work function", "of": {"face": "(1 0 -1 0)", "termination": "La2In, with CaLaIn at 2.83 Å beneath it as cut"}, "method": {"name": "r²SCAN on a slab", "program": "dft", "known_error": "In our r²SCAN tests on four faces of Fe and Ni, work functions were 0.25 to 1.0 eV too low, and Fe's mean surface energy matched measurement; other magnets' are untested."}, "notes": ["The slab was started in the crystal's magnetic order, and no other was tried at the face.", "The surface stress is rough: in our test on one face of a metal, it went from 0.8 to 1.9 N/m with the mesh and the thickness.", "The moments are sizes, for each element's outermost atoms, however deep those lie. Each is within a sphere whose radius is about 0.4 of its atom's shortest bond, so a change in that bond at the face changes the value by that alone.", "The cut breaks 17.2 La–In (3.28 to 3.85 Å) and 11.5 La–La (3.68 to 3.78 Å) bonds per nm², for the two new faces together.", "The slab is bare and stoichiometric. A learned potential (PET-OMat) chose its cut and starting positions, from which r²SCAN relaxed it, with its middle held. A reconstruction may have been missed, and no other thickness was tried."], "caution": "Some of these results are doubtful; see the notes after them.", "values": {"surface_energy_J_per_m2": 0.81, "work_function_eV": 3.2, "tensile_surface_stress_averaged_over_directions_N_per_m": 1.1, "outer_atoms_move_out_from_slab_middle_A": {"In": -0.13, "La": {"least": -0.16, "greatest": 0.19}}, "moment_within_spheres_of_topmost_atoms_μB": {"La": 0.3}, "their_moment_within_spheres_in_the_crystal_μB": {"La": 0.24}}, "structure": {"cell": {"a": 9.834, "c": 7.078}, "sites": [["Ca", "2e", 0, 0, 0.2457], ["La", "3f", 0.3415, 0, 0], ["La", "3g", 0.6744, 0, 0.5], ["La", "4h", "1/3", "2/3", 0.2744], ["In", "3f", 0.6748, 0, 0], ["In", "3g", 0.3362, 0, 0.5]], "relaxed_in": "r²SCAN", "starting_structure": "a calculated one from the Alexandria database", "slab": {"atoms": 72, "thickness_A": 17.0, "surface_cell": {"a": 9.83, "b": 14.16, "gamma": 90.0}}}, "ground_state": {"method": "r²SCAN", "program": "dft", "energy_above_hull_meV_per_atom": 0, "magnetic_order": "ferromagnetic"}, "notes_on_the_results": {"notes": ["Those differ slightly, which adds to the error of any difference between the runs, and can by itself fail a check.", "The remaining notes are on the crystal's structure and ground state.", "The crystal's relaxation began in space group P6_3/mcm with 18 atoms in the primitive cell, and didn't keep that symmetry.", "DFT often gives a metal weak moments that the real one lacks, so this one's may not be real."]}, "run_times": {"this_property": ["The learned potential PET-OMat, first guess at the structure, which DFT may not use (36 atoms): 11 s on 4 vCPUs (AMD EPYC).", "The learned potential PET-OMat, screening and relaxations of candidate slabs, 4 runs: from 80 s (at most 96 atoms, 1 face) to 3.2 min (at most 96 atoms, 4 faces) on 16 vCPUs (AMD EPYC), summing to 8.9 min.", "r²SCAN relaxation in a fixed cell (72 atoms, 12 k-points, spin-polarised, cell with vacuum, 5 steps): 4.1 h on 16 vCPUs (AMD EPYC).", "r²SCAN single point, 7 runs (spin-polarised): from 4.4 min (72 atoms, 120 k-points) to 17 min (72 atoms, 18 k-points, cell with vacuum) on 32 vCPUs, summing to 72 min.", "r²SCAN single point, 3 runs (36 atoms, spin-polarised): from 87 s (180 k-points) to 3.6 min (36 k-points, cell with vacuum) on 16 vCPUs, summing to 8.4 min.", "r²SCAN relaxation in a fixed cell (36 atoms, 16 k-points, spin-polarised, cell with vacuum, 7 steps): 2.1 min on 16 vCPUs (AMD EPYC).", "r²SCAN relaxation in a fixed cell, 4 runs (72 atoms, spin-polarised, cell with vacuum): from 7.8 min (8 k-points, 6 steps) to 63 min (12 k-points, 12 steps) on 32 vCPUs, summing to 97 min.", "Together these used 162 vCPU-hours.", "These runs were for 6 cuts of its faces together."]}}